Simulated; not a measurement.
{"material": "amorphous Si₈₉Sr₁₁ oxide", "family": "silicate glasses and oxynitrides", "design": {"base": "Si", "second": "Sr", "second_percent": 11, "third": null, "third_percent": 0, "fourth": null, "fourth_percent": 0, "nitrogen": 0}, "nominal_atomic_percent": {"O": 65.4, "Si": 30.8, "Sr": 3.81}, "method": "One cell of this glass, which learned potentials quenched from the melt and DFT then relaxed. One cell's values scatter about the glass's. Springs kept the hot anions from pairing. So fast a quench leaves more disorder than a real glass has, and the composition may really crystallise or unmix. VASP then calculated the cells in r²SCAN+rVV10 at one k-point, without spin. A cell counts as relaxed if no force is over 0.15 eV/Å. A learned potential proposes how the ions follow a strain or a field, and directions in which it slides are pinned. That can leave one cell's modulus a fifth too high. The moduli are Voigt's averages, an upper bound. Neighbours are counted within 1.32 times the cation's usual distance to its three nearest anions, and their means are over the cations. The mean bond length averages each kind of bond's median. The formation energy is from the elements' crystals and molecules, whose runs had their own cutoff and k-meshes, with no correction. The electrons' responses are plain r²SCAN's. The spectrum is of independent electrons on a finer mesh, with the empty bands raised by HSE06's shift. Tauc's line is fitted where α is 30,000 to 200,000 per cm, and no gap is given where it ends well below the cells' lowest transitions. The index is at 633 nm, from ε∞ in a finite field, with that spectrum's dispersion.", "check_against_measurements": {"summary": "Against measurements on dense films and bulk glasses of oxides and oxynitrides, this method's mean error, and its root-mean-square error in a change, were: density 1% low and 5% (45 cases); Young's modulus 18% low and 21% (29 cases); index 1% high and 3% (34 cases); dielectric constant κ 3% low and 37% (76 cases); Tauc gap 13% low and 23% (31 cases, and 1 with no value). Over amorphous materials of all sorts, they were 1% high and 2% for 50 bond lengths, and 1% high and 13% for 53 coordination numbers. No formation energy or thermal conductivity was compared.", "properties": {"density": {"bar": "met", "least_change_taken_as_resolved": "12%"}, "Young's modulus": {"bar": "missed, with an error in a change of 21% (23% among films), against a bar of 11% and 64% for predicting no change", "least_change_taken_as_resolved": "26%"}, "refractive index": {"bar": "missed, with an error in a change of 4.1% among films, against a bar of 3.5% and 19% for predicting no change", "least_change_taken_as_resolved": "7%"}, "dielectric constant κ": {"bar": "missed, with an error in a change of 37% (45% among films), against a bar of 15% and 90% for predicting no change", "least_change_taken_as_resolved": "57%"}, "Tauc gap": {"bar": "missed, with an error in a change of 23%, against a bar of 9% and 39% for predicting no change", "least_change_taken_as_resolved": "26%"}, "mean bond length": {"bar": "missed, with an error in a change of 2.7% among films, against a bar of 2% and 22% for predicting no change", "least_change_taken_as_resolved": "4%"}, "mean coordination number": {"bar": "missed, with an error in a change of 13% (15% among films), against a bar of 10% and 69% for predicting no change", "least_change_taken_as_resolved": "17%"}}}, "atoms_in_the_cell": {"O": 66, "Si": 31, "Sr": 4}, "density_g_per_cm3": 2.641, "youngs_modulus_gpa": 74.057, "mean_coordination": 4.371, "mean_bond_length_angstrom": 1.82, "formation_energy_ev_per_atom": -3.025, "static_dielectric_constant": 5.029, "refractive_index": 1.525, "tauc_gap_ev": 6.994, "bulk_modulus_gpa": 44.508, "shear_modulus_gpa": 30.285, "electronic_dielectric_constant": 2.298, "hse06_gap_between_levels_at_gamma_ev": 5.849, "failures": [], "structure_from_the_learned_potential": {"cubic_cell_side_angstrom": 11.332, "positions_angstrom": {"O": [[7.541, 0.471, 2.549], [1.028, 5.935, 7.321], [1.661, 8.334, 8.196], [5.091, 3.539, 2.483], [7.588, 0.285, 5.18], [6.034, 8.049, 10.85], [8.494, 5.182, 2.935], [11.301, 3.748, 6.405], [8.47, 6.698, 9.026], [3.091, 2.954, 0.937], [9.29, 2.124, 6.208], [10.659, 2.99, 4.012], [5.455, 3.673, 11.221], [10.574, 7.562, 10.484], [3.734, 9.663, 9.075], [8.169, 8.908, 5.962], [10.662, 4.955, 10.792], [9.347, 11.001, 6.986], [8.369, 9.033, 10.388], [1.841, 9.433, 1.312], [0.741, 9.251, 3.645], [11.31, 6.805, 4.177], [0.123, 6.332, 1.538], [1.957, 0.575, 0.668], [3.035, 7.029, 6.238], [0.514, 3.973, 8.778], [9.055, 4.571, 5.495], [5.448, 10.619, 3.84], [1.925, 5.241, 10.771], [10.864, 10.686, 0.785], [7.689, 6.678, 4.885], [4.93, 8.351, 1.892], [5.691, 1.699, 4.213], [5.128, 1.308, 0.876], [4.206, 3.577, 5.046], [1.326, 10.202, 10.162], [8.962, 6.582, 0.822], [6.68, 4.182, 4.491], [6.605, 10.654, 11.26], [10.773, 8.926, 5.869], [9.417, 8.519, 3.693], [9.808, 8.787, 8.218], [0.717, 2.529, 2.0], [5.133, 11.222, 7.234], [6.471, 6.257, 1.473], [7.927, 4.193, 0.616], [7.291, 1.338, 7.622], [1.282, 4.666, 3.379], [2.628, 3.795, 7.095], [7.401, 1.878, 10.971], [2.17, 7.197, 2.801], [5.245, 8.121, 7.294], [4.955, 7.924, 4.621], [4.282, 6.325, 0.054], [0.952, 2.739, 10.846], [3.252, 6.328, 8.835], [7.282, 4.074, 9.364], [1.872, 2.111, 4.358], [3.67, 9.6, 6.411], [5.431, 1.057, 9.558], [2.398, 7.922, 10.637], [4.792, 2.372, 7.313], [6.926, 8.768, 3.391], [6.279, 9.691, 8.797], [5.103, 5.002, 7.1], [3.389, 9.499, 3.47]], "Si": [[7.038, 3.467, 10.801], [0.917, 3.031, 3.52], [2.955, 6.442, 10.457], [2.273, 9.103, 9.508], [1.151, 4.318, 7.32], [4.834, 9.702, 7.839], [6.664, 0.413, 3.831], [7.968, 8.23, 4.486], [2.092, 8.844, 2.772], [6.135, 0.865, 11.014], [4.204, 8.119, 6.01], [1.7, 2.134, 0.815], [7.945, 5.16, 4.448], [5.7, 1.214, 7.966], [7.917, 5.535, 1.474], [0.736, 4.229, 10.358], [0.91, 6.175, 2.977], [9.501, 9.405, 6.772], [10.469, 6.381, 0.274], [2.248, 6.94, 7.639], [4.677, 2.868, 1.07], [5.399, 7.272, 0.812], [6.779, 9.378, 10.261], [10.925, 8.376, 4.359], [4.238, 3.784, 6.674], [5.42, 3.284, 4.039], [10.085, 3.296, 5.446], [8.34, 0.831, 6.481], [1.047, 10.557, 0.428], [5.136, 9.033, 3.406], [9.294, 7.974, 9.509]], "Sr": [[3.439, 0.392, 4.982], [9.302, 4.587, 8.356], [6.012, 6.213, 8.778], [8.798, 10.112, 1.564]]}}, "structure_relaxed_by_dft": {"cubic_cell_side_angstrom": 11.271, "positions_angstrom": {"O": [[7.387, 0.484, 2.454], [0.936, 5.707, 7.538], [1.576, 8.17, 8.176], [4.999, 3.58, 2.395], [7.437, 0.211, 5.078], [6.061, 7.971, 10.856], [8.574, 5.28, 2.931], [11.179, 3.564, 6.607], [8.445, 6.84, 8.947], [3.08, 3.058, 0.659], [9.147, 2.095, 5.906], [10.806, 3.073, 4.007], [5.522, 3.731, 11.064], [10.522, 7.712, 10.475], [3.649, 9.574, 9.018], [8.138, 8.814, 5.973], [10.561, 5.117, 10.477], [9.368, 10.972, 6.754], [8.319, 9.135, 10.335], [1.86, 9.609, 1.247], [0.61, 9.157, 3.467], [0.048, 6.683, 4.104], [0.035, 6.204, 1.474], [1.877, 0.732, 0.238], [2.916, 6.83, 6.248], [0.774, 3.591, 8.958], [9.126, 4.595, 5.455], [5.301, 10.56, 3.796], [1.869, 5.253, 10.803], [10.771, 10.77, 0.742], [7.565, 6.585, 4.922], [4.861, 8.31, 1.891], [5.547, 1.705, 4.123], [5.056, 1.384, 0.789], [4.263, 3.78, 4.965], [1.183, 10.095, 10.004], [8.842, 6.584, 0.712], [6.787, 4.041, 4.337], [6.442, 10.606, 11.183], [10.74, 8.781, 5.793], [9.306, 8.348, 3.669], [9.833, 8.909, 8.187], [1.396, 2.048, 2.443], [5.082, 11.057, 7.141], [6.435, 6.192, 1.548], [7.929, 4.115, 0.717], [7.258, 1.262, 7.496], [1.447, 4.608, 3.199], [2.704, 3.807, 7.118], [7.377, 1.842, 10.854], [2.115, 7.2, 2.561], [5.149, 7.973, 7.246], [4.79, 7.792, 4.578], [4.264, 6.269, 0.108], [0.545, 3.043, 0.207], [3.244, 6.248, 8.853], [7.475, 4.118, 9.344], [1.937, 2.34, 4.909], [3.544, 9.436, 6.389], [5.389, 1.074, 9.414], [2.373, 7.886, 10.633], [4.756, 2.244, 7.059], [6.805, 8.711, 3.463], [6.189, 9.547, 8.741], [5.214, 4.868, 7.165], [3.272, 9.423, 3.468]], "Si": [[7.127, 3.455, 10.733], [1.174, 3.028, 3.719], [2.933, 6.402, 10.468], [2.191, 9.003, 9.445], [1.189, 4.082, 7.456], [4.748, 9.557, 7.78], [6.512, 0.408, 3.742], [7.869, 8.133, 4.509], [2.014, 8.85, 2.643], [6.062, 0.887, 10.89], [4.072, 7.948, 5.99], [1.736, 2.172, 0.89], [7.969, 5.118, 4.415], [5.663, 1.141, 7.817], [7.904, 5.515, 1.487], [0.675, 4.235, 10.441], [0.942, 6.1, 2.845], [9.503, 9.364, 6.689], [10.365, 6.433, 0.193], [2.17, 6.758, 7.678], [4.655, 2.96, 0.938], [5.378, 7.21, 0.864], [6.703, 9.33, 10.217], [10.839, 8.232, 4.274], [4.276, 3.758, 6.606], [5.399, 3.308, 3.938], [10.106, 3.269, 5.415], [8.27, 0.801, 6.304], [0.989, 10.62, 0.287], [5.01, 8.961, 3.417], [9.269, 8.105, 9.459]], "Sr": [[3.377, 0.363, 5.095], [9.356, 4.812, 8.2], [6.015, 6.163, 8.814], [8.748, 10.115, 1.545]]}}, "run_times": ["melt and quench on the learned potential PET-MAD-S 1.6 (with VASP's single points, to correct its pressure), 5 runs (101 atoms): 6,173 to 6,420 s each on 4 vCPUs (AMD EPYC).", "r²SCAN+rVV10 relaxation in VASP, 6 runs (99 to 101 atoms): 616 to 1,092 s each on 16 vCPUs (AMD EPYC, Intel Xeon).", "r²SCAN response to a field in VASP, 4 runs (99 to 101 atoms): 1,072 to 1,719 s each on 16 vCPUs (AMD EPYC, Intel Xeon).", "r²SCAN response to a field in VASP (again, by damped steps, as the Born charges had missed their sum rule), 3 runs (101 atoms): 1,184 to 2,770 s each on 16 vCPUs (AMD EPYC, Intel Xeon).", "r²SCAN+rVV10 force constants in VASP, 4 runs (99 to 101 atoms): 477 to 876 s each on 16 vCPUs (AMD EPYC, Intel Xeon).", "r²SCAN+rVV10 elastic constants in VASP, 6 runs (99 to 101 atoms): 767 to 1,868 s each on 16 vCPUs (AMD EPYC, Intel Xeon).", "HSE06 levels in VASP, 4 runs (99 to 101 atoms): 137 to 236 s each on 16 vCPUs (AMD EPYC, Intel Xeon).", "r²SCAN optical spectrum in VASP, 4 runs (99 to 101 atoms): 393 to 1,407 s each on 16 vCPUs (AMD EPYC, Intel Xeon).", "melt and quench on the learned potential PET-MAD-S 1.6 (99 atoms): 7,819 s on 4 vCPUs (AMD EPYC)."]}